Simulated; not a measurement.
{"material": "amorphous Zr₀.₇Er₀.₃O₁.₈₅ on Si", "family": "amorphous insulators on silicon, germanium and other cubic channels", "design": {"channel": "Si", "host": "Zr", "guest": "Er", "share": 0.3, "nitrogen": 0}, "what": "one cell of amorphous Zr₀.₇Er₀.₃O₁.₈₅", "formula": "Er10Zr24O63", "method": "Quenched from the melt with the learned potential PET-MAD, which also gave the vibrations, and relaxed with its cell in r²SCAN (our DFT code). The gap with vibrations is from one snapshot, so its difference from the gap at rest is noisy. A gap is at Γ. It passes over one filled level for every 20 anions, and up to as many empty ones that are spread over fewer than ten atoms. The optical permittivity is from r²SCAN in VASP.", "check_against_measurements": {"summary": "This method failed its check, against internal photoemission from one group on 12 channels and photoemission from seven groups on silicon. Between channels, a change in the insulator's conduction edge over the channel's valence edge was 0.68 eV off (root mean square), where 0.5 was allowed and predicting no change gives 0.70. A change of insulator was 0.69 eV off for electrons, against 0.64, and 0.87 for holes, against 0.92. Without silica, both were about twice as far off as predicting no change. Against internal photoemission, the conduction edges of insulators other than silica lay 0.5 eV too low on silicon, on average, and 0.5 eV too high on germanium. Barriers for holes were 0.7 eV too high on average, and Al₂O₃'s and HfO₂'s on silicon 0.9 to 2.3 eV too high. Nine of the alloy channels weren't compared, SiGe among them. The channel's gap, which the barrier for electrons subtracts, is unchecked, as are the density, the permittivity and the bonds.", "properties": {}}, "known_limit": "Where our DFT code holds a lanthanide's 4f shell in the core, it uses pslibrary's PAW files with an added f projector. That projector was set by agreement with VASP, so a repeat in VASP isn't wholly independent.", "caveats": ["The learned potential treated Er as Y. DFT has Er with its 4f shell in the core, so the edges leave out any 4f levels.", "By our own rule, a cell is partly crystallised if its cations' strongest Bragg peak is over half a perfect crystal's. Glassy ones have 0.15 to 0.4 of it, and some lie between.", "The hybrid's gaps of these glasses can miss those of real films by about 2 eV either way. Silica's is 9.9 eV against a measured 8.9 (Afanas'ev and Stesmans, 2000)."], "quench_ps": 13.8, "partly_crystallised": false, "density_g_cm3": 6.392, "optical_permittivity_zz": 4.361, "gap_ev": {"r2scan": 4.175, "hse06": 5.262, "dielectric_dependent_pbe0": 5.832, "dielectric_dependent_pbe0_with_vibrations": 5.536}, "cations": {"Er": {"anions_around": 7.2, "median_bond_angstrom": 2.289}, "Zr": {"anions_around": 6.5, "median_bond_angstrom": 2.137}}, "largest_force_left_ev_angstrom": 0.05, "structure_from_learned_potential": {"lattice_angstrom": [[10.853, 0.0, 0.0], [0.0, 10.853, 0.0], [0.0, 0.0, 10.853]], "sites_fractional": [["O", 0.6484, 0.3537, 0.6205], ["Zr", 0.4709, 0.9647, 0.4946], ["O", 0.789, 0.0538, 0.0377], ["O", 0.8311, 0.3967, 0.9764], ["Zr", 0.2185, 0.576, 0.8278], ["Zr", 0.8882, 0.9611, 0.6981], ["O", 0.9762, 0.7444, 0.9837], ["Zr", 0.986, 0.5709, 0.3768], ["O", 0.0572, 0.6996, 0.2619], ["O", 0.8689, 0.5224, 0.5367], ["Er", 0.9747, 0.3434, 0.6258], ["O", 0.0229, 0.208, 0.085], ["O", 0.1035, 0.5507, 0.0043], ["O", 0.211, 0.9633, 0.8019], ["O", 0.0532, 0.0309, 0.6308], ["Er", 0.1947, 0.1012, 0.1223], ["Zr", 0.7673, 0.1226, 0.4769], ["Zr", 0.9625, 0.2528, 0.2671], ["O", 0.2917, 0.4762, 0.341], ["Zr", 0.6561, 0.7277, 0.775], ["O", 0.3503, 0.252, 0.4544], ["O", 0.7684, 0.8941, 0.8544], ["O", 0.3973, 0.0481, 0.3297], ["Er", 0.2099, 0.4504, 0.1517], ["O", 0.5872, 0.0901, 0.564], ["O", 0.0097, 0.8144, 0.7295], ["O", 0.8492, 0.7325, 0.3708], ["O", 0.5029, 0.0514, 0.8126], ["O", 0.1209, 0.1669, 0.3036], ["Zr", 0.6969, 0.4116, 0.128], ["O", 0.8705, 0.0705, 0.31], ["O", 0.3206, 0.2752, 0.1625], ["Er", 0.425, 0.2967, 0.9747], ["O", 0.8855, 0.2711, 0.4523], ["O", 0.5627, 0.243, 0.1279], ["O", 0.6133, 0.931, 0.3596], ["O", 0.0928, 0.4519, 0.4955], ["O", 0.3073, 0.9612, 0.5783], ["O", 0.6397, 0.6087, 0.6222], ["Zr", 0.9116, 0.9115, 0.0115], ["Zr", 0.6094, 0.1965, 0.7204], ["Er", 0.3775, 0.8651, 0.7875], ["Er", 0.6851, 0.4603, 0.4508], ["O", 0.253, 0.7219, 0.6961], ["O", 0.7959, 0.7892, 0.6552], ["O", 0.3059, 0.4724, 0.6956], ["Zr", 0.6271, 0.994, 0.9339], ["O", 0.2478, 0.1819, 0.9348], ["Zr", 0.9201, 0.5622, 0.953], ["Zr", 0.4591, 0.2711, 0.2956], ["O", 0.327, 0.6253, 0.1614], ["O", 0.0327, 0.5369, 0.772], ["O", 0.9896, 0.2652, 0.8141], ["O", 0.0487, 0.6968, 0.5236], ["O", 0.9737, 0.0394, 0.8771], ["O", 0.4829, 0.3176, 0.7832], ["O", 0.5063, 0.6086, 0.8187], ["Zr", 0.1451, 0.8454, 0.6055], ["Er", 0.1591, 0.7538, 0.0947], ["O", 0.8419, 0.9498, 0.5042], ["O", 0.806, 0.6186, 0.8164], ["O", 0.2974, 0.7179, 0.9311], ["Er", 0.1956, 0.1061, 0.4754], ["O", 0.4513, 0.4976, 0.5049], ["O", 0.8032, 0.2604, 0.1614], ["O", 0.3245, 0.4756, 0.9568], ["O", 0.1636, 0.2497, 0.6264], ["Er", 0.6889, 0.0877, 0.2077], ["Zr", 0.1364, 0.1304, 0.7941], ["O", 0.541, 0.8428, 0.6339], ["O", 0.5402, 0.7193, 0.1638], ["O", 0.4059, 0.7863, 0.38], ["O", 0.7967, 0.5044, 0.279], ["O", 0.6982, 0.1793, 0.8793], ["Zr", 0.269, 0.4069, 0.5201], ["O", 0.7654, 0.5999, 0.067], ["Zr", 0.442, 0.892, 0.2216], ["O", 0.545, 0.813, 0.9121], ["Zr", 0.4551, 0.628, 0.0066], ["O", 0.5461, 0.4388, 0.2776], ["O", 0.6196, 0.6428, 0.3728], ["O", 0.1061, 0.9211, 0.4214], ["O", 0.0329, 0.4278, 0.2541], ["Zr", 0.7294, 0.6928, 0.2185], ["Zr", 0.9571, 0.8888, 0.3231], ["Zr", 0.5073, 0.4801, 0.684], ["Zr", 0.9278, 0.6521, 0.6629], ["O", 0.5515, 0.4685, 0.0251], ["Er", 0.6884, 0.7865, 0.492], ["O", 0.6363, 0.2177, 0.3655], ["O", 0.0441, 0.9363, 0.1437], ["O", 0.8086, 0.8532, 0.1674], ["O", 0.2919, 0.9119, 0.1242], ["Zr", 0.4338, 0.6051, 0.3287], ["O", 0.5494, 0.9868, 0.1011], ["Zr", 0.8804, 0.2146, 0.9597], ["O", 0.8042, 0.1365, 0.6609]]}, "structure_after_r2scan": {"lattice_angstrom": [[10.789, -0.275, 0.043], [-0.275, 10.688, 0.159], [0.043, 0.159, 10.98]], "sites_fractional": [["O", 0.643, 0.3564, 0.6214], ["Zr", 0.4724, 0.9595, 0.4932], ["O", 0.7928, 0.0552, 0.0402], ["O", 0.827, 0.3969, 0.9734], ["Zr", 0.217, 0.5746, 0.8277], ["Zr", 0.8904, 0.9613, 0.6966], ["O", 0.9819, 0.7504, 0.9834], ["Zr", 0.9838, 0.5681, 0.38], ["O", 0.053, 0.7059, 0.2625], ["O", 0.8628, 0.5079, 0.5395], ["Er", 0.9678, 0.3311, 0.6179], ["O", 0.0305, 0.2191, 0.0828], ["O", 0.102, 0.5522, 0.0105], ["O", 0.2201, 0.9687, 0.7935], ["O", 0.0575, 0.032, 0.6311], ["Er", 0.1918, 0.1064, 0.1204], ["Zr", 0.7596, 0.1111, 0.4728], ["Zr", 0.9647, 0.2481, 0.2659], ["O", 0.2819, 0.484, 0.3428], ["Zr", 0.6535, 0.7268, 0.7773], ["O", 0.3434, 0.2517, 0.4464], ["O", 0.7692, 0.8925, 0.8561], ["O", 0.4208, 0.0515, 0.3143], ["Er", 0.2081, 0.4505, 0.154], ["O", 0.5781, 0.0986, 0.5636], ["O", 0.0054, 0.8106, 0.7279], ["O", 0.8474, 0.7331, 0.3763], ["O", 0.507, 0.0421, 0.8127], ["O", 0.1225, 0.1623, 0.3007], ["Zr", 0.6959, 0.4087, 0.1306], ["O", 0.8671, 0.0666, 0.3021], ["O", 0.3202, 0.2789, 0.1619], ["Er", 0.4239, 0.3062, 0.9794], ["O", 0.8947, 0.2569, 0.4482], ["O", 0.5643, 0.2432, 0.1236], ["O", 0.6362, 0.9514, 0.3788], ["O", 0.0897, 0.4524, 0.4992], ["O", 0.3052, 0.9665, 0.5664], ["O", 0.6406, 0.6103, 0.6251], ["Zr", 0.9135, 0.9137, 0.0132], ["Zr", 0.6089, 0.1954, 0.7214], ["Er", 0.378, 0.8643, 0.7877], ["Er", 0.675, 0.4527, 0.4476], ["O", 0.2537, 0.7225, 0.6954], ["O", 0.793, 0.7895, 0.6554], ["O", 0.3017, 0.4702, 0.6972], ["Zr", 0.6329, 0.9925, 0.935], ["O", 0.2506, 0.1829, 0.9358], ["Zr", 0.9204, 0.5666, 0.9534], ["Zr", 0.4568, 0.2579, 0.2942], ["O", 0.3225, 0.6341, 0.1601], ["O", 0.0276, 0.5448, 0.7785], ["O", 0.994, 0.2694, 0.8093], ["O", 0.0441, 0.6926, 0.5274], ["O", 0.9811, 0.0401, 0.8765], ["O", 0.4844, 0.3133, 0.7909], ["O", 0.4983, 0.6054, 0.8175], ["Zr", 0.1429, 0.8424, 0.6058], ["Er", 0.1558, 0.7531, 0.0926], ["O", 0.8505, 0.9501, 0.5067], ["O", 0.7986, 0.6198, 0.8221], ["O", 0.2954, 0.7213, 0.9285], ["Er", 0.1863, 0.1072, 0.4775], ["O", 0.4511, 0.494, 0.5042], ["O", 0.8076, 0.2627, 0.1605], ["O", 0.3196, 0.4761, 0.9633], ["O", 0.1629, 0.2512, 0.6213], ["Er", 0.689, 0.0924, 0.2072], ["Zr", 0.1432, 0.1329, 0.7936], ["O", 0.5382, 0.8433, 0.6321], ["O", 0.5426, 0.7163, 0.1686], ["O", 0.4165, 0.7893, 0.3797], ["O", 0.7952, 0.5008, 0.2853], ["O", 0.7075, 0.1766, 0.8736], ["Zr", 0.2646, 0.4056, 0.5209], ["O", 0.7722, 0.5968, 0.0743], ["Zr", 0.4353, 0.8894, 0.2146], ["O", 0.5426, 0.8073, 0.9159], ["Zr", 0.4531, 0.6317, 0.0073], ["O", 0.5394, 0.4393, 0.2755], ["O", 0.6209, 0.6405, 0.3789], ["O", 0.1055, 0.9207, 0.4233], ["O", 0.0344, 0.4301, 0.2589], ["Zr", 0.7309, 0.6868, 0.2232], ["Zr", 0.9588, 0.8904, 0.321], ["Zr", 0.5037, 0.478, 0.6844], ["Zr", 0.9155, 0.6443, 0.6632], ["O", 0.5516, 0.4754, 0.027], ["Er", 0.6892, 0.7858, 0.4939], ["O", 0.6418, 0.2297, 0.3604], ["O", 0.0468, 0.9413, 0.1409], ["O", 0.8121, 0.8494, 0.1684], ["O", 0.2881, 0.9167, 0.1214], ["Zr", 0.4354, 0.6016, 0.3267], ["O", 0.558, 0.9795, 0.1026], ["Zr", 0.8863, 0.221, 0.9578], ["O", 0.8026, 0.1346, 0.6549]]}, "run_times": ["r²SCAN and HSE06 on the channel's crystal in our DFT code (8 atoms): 26 s on 16 vCPUs (Intel Xeon).", "melt, quench and vibrations of the glass with PET-MAD, 6 runs (97 atoms): 1,962 to 2,021 s each on 4 vCPUs (AMD EPYC).", "r²SCAN relaxation of the glass in our DFT code, 6 runs (97 atoms): 93 to 653 s each on 16 vCPUs (AMD EPYC, Intel Xeon).", "levels of the glass in our DFT code, once with HSE06 and twice with dielectric-dependent PBE0, 6 runs (97 atoms): 244 to 417 s each on 16 vCPUs (AMD EPYC, Intel Xeon).", "melt and quench of the insulator on the channel with PET-MAD, 10 runs (218 atoms): 455 to 1,350 s each on 16 vCPUs (AMD EPYC, Intel Xeon).", "r²SCAN relaxation of the stack in our DFT code, 10 runs (218 atoms): 136 to 282 s each on 16 vCPUs (AMD EPYC, Intel Xeon)."]}